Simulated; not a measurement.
{"formula": "K2S2O5", "space_group": "P2_1/m", "property": "lattice thermal conductivity", "of": {"temperature_K": 300}, "method": {"name": "the phonons' Boltzmann equation with three-phonon, four-phonon and isotope scattering, and wave-like tunnelling between branches, on forces from r²SCAN", "program": "The DFT code, phono3py 4.13 and FourPhonon 1.3, with our own scripts for the force constants", "known_error": "In our tests near 300 K, some in PBEsol, crystals that were too anharmonic for this method or had imaginary modes came out at 0.3 to 4 times the measured value."}, "notes": ["An element's sites are numbered in the order in which the structure lists them.", "Wavevectors q are in the reciprocal axes of the conventional cell.", "The remaining notes are on the crystal's structure and ground state.", "The gap in r²SCAN is typically 20 to 30% too narrow, by our tests."], "caution": "Some of these results are doubtful; see the notes after them.", "values": {"conductivity_W_per_m_K": null}, "structure": {"cell": {"a": 6.989, "b": 6.154, "c": 7.522, "beta": 102.31}, "sites": [["K", "2e", 0.143, 0.25, 0.1706], ["K", "2e", 0.7144, 0.25, 0.4305], ["S", "2e", 0.1986, 0.25, 0.7384], ["S", "2e", 0.5292, 0.25, 0.8245], ["O", "2e", 0.1471, 0.25, 0.538], ["O", "4f", 0.1334, 0.0512, 0.8176], ["O", "4f", 0.4264, 0.5505, 0.2736]], "relaxed_in": "r²SCAN", "starting_structure": "a measured one from the Crystallography Open Database"}, "ground_state": {"method": "r²SCAN", "program": "dft", "energy_above_hull_meV_per_atom": 104, "magnetic_order": "none"}, "notes_on_the_results": {"notes": ["The conductivity isn't settled, since the calculation gives its phonons a mean width of 24.7% of their frequencies, counting none as over 100%, which is too wide for the method, whose limit is 8%. That width may be the method's error, since the crystal has stiff bonds, with phonons up to 1211 cm⁻¹, and where such bonds swing, as in a molecular ion, this method can overstate four-phonon scattering. Without four-phonon scattering, whose calculated rates are unsure once they are so high, the mean width would be 5.3%. The fitted force constants give no imaginary phonon.", "The solution itself came to 0.70 W/(m K), as a mean over directions. That and the figures below may be far off, and count as no values. In our tests, crystals that were too anharmonic mostly came out at 0.4 to 0.9 times their measured conductivities, but CuI at 4 times. The force constants were fitted to the forces in 78 randomly displaced supercells, with Born charges found by perturbation theory with r²SCAN.", "By direction, the solution came to 0.74 W/(m K) along a, 0.81 along b and 0.62 along c, and its principal values are 0.49, 0.81 and 0.81. The lowest lies 27° from the normal to a and b.", "The heat capacity is 1.75 MJ/(m³ K). In displacements as large as classical thermal motion's, the cubic forces are 16% of the harmonic ones. The strongest bonds set that figure, which says little of a loosely held atom. Over all the modes, most of which carry little heat, the phonons' widths are on average 24.7% of their frequencies, and would be 5.3% without four-phonon scattering. Four-phonon collisions make 36% of the scattering of those that carry the heat.", "Half of the heat is carried by phonons below 32 cm⁻¹, and nine tenths below 142, in a spectrum that reaches 1211 and whose widest gap runs from 638 to 969. Half is carried by free paths of over 8.1 nm, in modes that hold 0.42% of the heat capacity. Half is carried by phonons that are faster than 2.1 km/s, and half by those that live longer than 3.2 ps. These medians follow whichever modes still carry the heat, so more scattering can raise them.", "By frequency, in steps of 25 cm⁻¹ from zero, the shares of the heat are 34, 45, 5, 2, 2, 2, 3, 1, 0 and 1%, with 5% above 250. By branch, counted from the lowest at each wavevector, the first 6 carry 30, 31, 20, 1, 0 and 0%, and the other 48 together 17%.", "These are the 8 modes with the largest shares of the heat on this mesh of 441 wavevectors, each with its number of equivalent wavevectors, its frequency, speed and lifetime, and their joint share: branch 3 at q = (1/7, 0, 0), ×2, 28 cm⁻¹, 4.0 km/s, 6.8 ps, 4.3%; branch 1 at q = (1/7, 0, 0), ×2, 13 cm⁻¹, 2.1 km/s, 23 ps, 4.1%; branch 2 at q = (0, 0, 1/7), ×2, 13 cm⁻¹, 1.9 km/s, 27 ps, 3.6%; branch 3 at q = (1/7, 0, −1/7), ×2, 36 cm⁻¹, 4.0 km/s, 5.4 ps, 3.2%; branch 1 at q = (1/7, 1/9, 0), ×4, 17 cm⁻¹, 2.1 km/s, 11 ps, 3.1%; branch 2 at q = (1/7, 0, 0), ×2, 22 cm⁻¹, 3.0 km/s, 7.4 ps, 2.7%; branch 3 at q = (1/7, 1/9, 0), ×4, 43 cm⁻¹, 4.1 km/s, 2.1 ps, 2.2%; branch 2 at q = (0, 1/9, 0), ×2, 18 cm⁻¹, 3.0 km/s, 6.5 ps, 2.0%. The modes nearest Γ also stand for the longer waves that the mesh misses, so their shares, and those of the lowest frequencies, depend on the mesh. The four-phonon rates are sampled at random, so the lifetime and share of a mode that is scattered mostly that way can be far off.", "It would be 46% higher without four-phonon scattering, the same with one isotope of each element, and the same by relaxation times. Tunnelling between modes gives 58% of it, or 0.41 W/(m K), which is left out of the shares of the heat above. Our own correction for the longest sound waves, which phono3py's mesh samples poorly, gives 8% of the conductivity. In grains of 100 nm, whose walls scatter every phonon, it is 0.66 W/(m K), or 94% as much. That includes 0.41 W/(m K) of tunnelling, which was calculated again with the walls' scattering added to the modes' widths. Of the heat in those grains, tunnelling aside, half is carried below 33 cm⁻¹ and nine tenths below 157, and the lowest three branches carry 79%. With tunnelling, the conductivity within such a grain is 0.68 W/(m K) along a, 0.78 along b and 0.58 along c. Tunnelling isn't calculated again for the mean values without four-phonon scattering and with one isotope of each element, but is held at 0.41 W/(m K).", "By the fitted force constants, the lowest optical mode at Γ is 60 cm⁻¹, with 80% of its kinetic energy on O (40% on O1 and 38% on O2) and 19% on S (19% on S1); and the lowest mode of the waves that double the cell, at q = (0, 0, 1/2), is 27 cm⁻¹, moving the atoms mostly along b, with 38% of its kinetic energy on O (20% on O3 and 10% on O1), 31% on K (19% on K2 and 13% on K1) and 31% on S (18% on S2 and 12% on S1). Under 40 cm⁻¹ the fit can be off by tens of cm⁻¹, and can hide a weak instability. A mode can be low because its atoms are heavy, so these shares needn't show which atom is held most loosely.", "At 300 K its phonons are strongly damped. Heat then also shifts their frequencies, which is left out, and can change the value by a third or more. The widths and the four-phonon share may be too high, and the conductivity too low, since the crystal has stiff bonds, with phonons up to 1211 cm⁻¹, and where such bonds swing, as in a molecular ion, this method can overstate four-phonon scattering.", "A separate calculation of its harmonic spectrum, by frozen waves, found no imaginary mode at its own wavevectors.", "The remaining notes are on the crystal's structure and ground state.", "Learned potentials relaxed some other structures of this formula and put them higher, and DFT didn't calculate them, so one may still be lower."]}, "run_times": {"this_property": ["Drawing of randomly displaced supercells: 1 s on 4 vCPUs (AMD EPYC).", "r²SCAN single point, 72 runs: from 7 s (90 atoms, 4 k-points) to 23 s (90 atoms, 2×2×2 k-mesh) on 16 vCPUs (AMD EPYC), summing to 13 min.", "r²SCAN single point, 10 runs (54 atoms, 4 k-points): 10 to 17 s each on 4 vCPUs (AMD EPYC), summing to 2.4 min.", "r²SCAN DFPT permittivity and Born charges with their ground state (18 atoms, 36 k-points, further k-points of its own for the field's response): 16 s on 16 vCPUs (AMD EPYC).", "phono3py and FourPhonon, phonon Boltzmann transport with three-phonon scattering and randomly sampled four-phonon processes, after a fit of force constants to given forces (18 atoms, 441 three-phonon q-points): 5.1 min on 16 vCPUs (AMD EPYC).", "Together these used 5.1 vCPU-hours."]}}